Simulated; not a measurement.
{"formula": "SrZn2O3", "space_group": "Immm", "property": "Seebeck coefficient against doping and temperature", "of": {"carriers": "holes"}, "method": {"name": "Boltzmann equation at a constant relaxation time, on r²SCAN's bands with spin–orbit coupling", "program": "The DFT code and BoltzTraP2 26.3.1"}, "notes": ["BoltzTraP2 interpolated the bands from 372 k-points that symmetry leaves distinct, and misses further points near the edges by about 1 meV.", "Each mass is that of one parabolic band with as many holes and the same conductivity or Seebeck coefficient.", "While one sign of carrier conducts, the coefficient depends on how the relaxation time changes with energy, and not on its length. The second set of values has scattering in proportion to the density of states, which in doped crystals missed measurements by more, nearly always falling short, and sometimes had the wrong sign.", "Doping only moves the Fermi level in the static crystal's bands, which is crude at 10²¹ per cm³. Phonon drag and polarons are left out, and whether the crystal can be so doped or so heated isn't calculated.", "The remaining notes are on the crystal's structure and ground state.", "The gap of an oxide of Zn, Cd, In or tetravalent Sn in r²SCAN is often half the real one."], "caution": "Some of these results are doubtful; see the notes after them.", "values": {"net_doping_per_cm3": [1e+18, 1e+19, 1e+20, 1e+21], "seebeck_coefficient_microvolt_per_K": {"300 K": [652, 454, 259, 85], "600 K": [725, 527, 330, 138], "900 K": [764, 566, 368, 173]}, "seebeck_coefficient_with_scattering_by_density_of_states_microvolt_per_K": {"300 K": [605, 408, 221, 80], "600 K": [703, 505, 309, 128], "900 K": [746, 548, 351, 158]}, "seebeck_coefficient_by_axis_microvolt_per_K": {"a": {"300 K": [647, 449, 255, 85], "600 K": [723, 525, 328, 137], "900 K": [760, 562, 363, 167]}, "b": {"300 K": [655, 457, 263, 85], "600 K": [726, 528, 330, 137], "900 K": [764, 565, 367, 172]}, "c": {"300 K": [605, 407, 214, 88], "600 K": [716, 518, 324, 162], "900 K": [786, 588, 392, 211]}}, "conductivity_over_relaxation_time_1e18_per_ohm_m_s": {"300 K": [0.024, 0.24, 2.4, 22], "600 K": [0.022, 0.22, 2.2, 22], "900 K": [0.022, 0.22, 2.1, 21]}, "conductivity_over_relaxation_time_by_axis_1e18_per_ohm_m_s": {"a": {"300 K": [0.0078, 0.077, 0.76, 6.9], "600 K": [0.0071, 0.071, 0.7, 6.7], "900 K": [0.0067, 0.067, 0.67, 6.4]}, "b": {"300 K": [0.06, 0.6, 6.0, 57], "600 K": [0.057, 0.57, 5.7, 55], "900 K": [0.055, 0.55, 5.5, 53]}, "c": {"300 K": [0.0039, 0.039, 0.36, 2.2], "600 K": [0.0029, 0.029, 0.28, 2.5], "900 K": [0.0028, 0.028, 0.28, 2.9]}}, "fermi_level_below_the_valence_band_top_eV": {"300 K": [-0.13, -0.07, -0.01, 0.1], "600 K": [-0.32, -0.2, -0.07, 0.08], "900 K": [-0.52, -0.34, -0.16, 0.06]}, "conductivity_mass_in_electron_masses": {"300 K": [1.2, 1.2, 1.2, 1.3], "600 K": [1.3, 1.3, 1.3, 1.3], "900 K": [1.3, 1.3, 1.3, 1.4]}, "seebeck_mass_in_electron_masses": {"300 K": [3.4, 3.4, 3.4, 3.0], "600 K": [3.0, 3.0, 3.0, 2.7], "900 K": [2.7, 2.7, 2.7, 2.5]}, "highest_power_factor_over_relaxation_time_1e10_W_per_m_K2_s": {"300 K": 21, "600 K": 42, "900 K": 62}, "doping_at_that_power_factor_per_cm3": {"300 K": 4e+20, "600 K": 7e+20, "900 K": 1e+21}, "seebeck_coefficient_at_that_power_factor_microvolt_per_K": {"300 K": 156, "600 K": 166, "900 K": 173}, "gap_of_these_bands_eV": 1.87}, "structure": {"cell": {"a": 3.322, "b": 4.261, "c": 10.433}, "sites": [["Sr", "2a", 0, 0, 0], ["Zn", "4i", 0, 0, 0.3119], ["O", "2c", 0.5, 0.5, 0], ["O", "4j", 0.5, 0, 0.1986]], "relaxed_in": "r²SCAN", "starting_structure": "a calculated one from the Open Quantum Materials Database"}, "ground_state": {"method": "r²SCAN", "program": "dft", "energy_above_hull_meV_per_atom": 33, "magnetic_order": "none"}, "notes_on_the_results": {"notes": ["The bands have a gap of 1.87 eV, against a gap of 1.87 eV without spin–orbit coupling.", "Within 0.3 eV of their top, the valence bands have maxima at the zone-boundary point k = (0.5, 0.5, 0) (2 valleys). Here k is in the reciprocal axes of the conventional cell. Valleys with a barrier of under 15 meV between them count as one.", "The values without an axis are for grains of all orientations side by side. It can conduct under 5% as well along c as it does at best, so the coefficient there is of little use.", "The highest power factor is sought among the dopings of 10¹⁷ to 10²¹ per cm³ that give the coefficient the carriers' own sign, and leave the Fermi level within 0.5 eV of the gap. At 900 K it is still rising at one of those limits."], "on_the_method": {"known_error": "In our only tests with gaps over 1 eV in r²SCAN, on three oxides and TiCoSb, whose gaps reach 2.2 eV, it fell short of all 14 measured coefficients, typically by a third."}}, "run_times": {"this_property": ["r²SCAN+SOC single point with band energies, 3 runs (6 atoms, 144 k-points): from 8 s (bands at 98 k-points) to 14 s (bands at 168 k-points) on 16 vCPUs (AMD EPYC), summing to 32 s.", "BoltzTraP2, band interpolation and Boltzmann transport (6 atoms, 4 bands, 372 irreducible k-points): 6 s on 4 vCPUs (AMD EPYC).", "BoltzTraP2, band interpolation and search for valleys (6 atoms, 4 bands, 372 irreducible k-points): 4 s on 4 vCPUs (AMD EPYC).", "Together these used 9.2 vCPU-minutes."]}}